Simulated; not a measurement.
{"formula": "ThFe2Ge2", "space_group": "I4/mmm", "property": "magnetic ground state among collinear orders", "method": {"name": "r²SCAN", "program": "dft", "known_error": "On metals of V to Ni other than oxides and halides in our tests, it told rightly whether a magnet has a net moment or is an antiferromagnet in 82 of 96, made strong magnets' net moments 14% too large on average, and gave moments to 13 of 22 that have no magnetic order. Its competing phases and elements may have used one too. Put on one zero, their energies agreed within 0.13 meV per atom in nine of ten, but about one magnetic run in fifty ended in another state."}, "notes": ["The moments are spins alone, and a site's is that within a sphere whose radius is about 0.4 of its atom's shortest bond.", "The values with spin–orbit coupling rest on a further run, with no atom moved and the spins started along c. All the others leave it out.", "r²SCAN can give a metal moments that are too large, or that the real one lacks, and can choose the wrong order."], "caution": "Some of these results are doubtful; see the notes after them.", "structure": {"cell": {"a": 4.115, "c": 10.416}, "sites": [["Th", "2a", 0, 0, 0], ["Fe", "4d", 0, 0.5, 0.25], ["Ge", "4e", 0, 0, 0.3741]], "relaxed_in": "r²SCAN", "starting_structure": "a calculated one from the Materials Project"}, "values": {"magnetic_order": "antiferromagnetic", "kind_of_order_is_decided_in_this_method": true, "net_moment_μB_per_formula_unit": 0.0, "site_moments_μB": {"Fe": [2.61, -2.61]}, "with_spin_orbit": {"sizes_of_spin_moments_μB": {"Fe": 2.6}}, "without_it_on_the_same_k_points": {"sizes_of_spin_moments_μB": {"Fe": 2.61}}, "list_of_orders": [{"order": "spins opposed in none of the Fe–Fe pairs at 2.86 Å and half at 5.41 Å", "energy_meV_per_magnetic_atom": -6.0}, {"order": "spins opposed in none of the Fe–Fe pairs at 2.86 Å and all at 5.41 Å", "energy_meV_per_magnetic_atom": -2.9}, {"order": "parallel spins", "energy_meV_per_magnetic_atom": 0}, {"order": "the ground state's order (spins opposed in half of the Fe–Fe pairs at 2.86 Å and all at 5.41 Å)", "energy_meV_per_magnetic_atom": 38}, {"order": "spins opposed in all of the Fe–Fe pairs at 2.86 Å and none at 5.41 Å", "energy_meV_per_magnetic_atom": 152}]}, "ground_state": {"method": "r²SCAN", "program": "dft", "energy_above_hull_meV_per_atom": 0}, "notes_on_the_results": {"notes": ["By their coarse meshes of k-points, the list's energies can be several meV off.", "Spins are opposed in half of the Fe–Fe pairs at 2.91 Å and in all at 4.12 Å.", "This is the lowest state found from 11 collinear starts. The list's distances and energies, per Fe, are from rougher runs with fewer k-points, on the structure relaxed from parallel spins. With the two compared states relaxed and with the full k-points, this state lies 10.9 meV per Fe below parallel spins. The order that is lowest in the list ends 4.6 meV per Fe above this one. The list leaves out further states, from +67 up.", "In its magnetic order, a distortion strains the crystal by up to 1.7%, which is averaged out in the structure that is given."]}}